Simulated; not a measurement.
{"formula": "OsC4O4Cl2", "space_group": "P4_2/mnm", "property": "spin–orbit splittings at the band edges", "method": {"name": "r²SCAN with spin–orbit coupling", "program": "dft", "known_error": "In our tests on 11 semiconductors with no atom heavier than tellurium, r²SCAN's split-off energies were typically 5% under the measured ones (in Carrier and Wei, arXiv:cond-mat/0403409), while its gaps are usually too narrow, and its spin splittings have had only one test against measurement (Sakano et al., arXiv:1205.3005)."}, "notes": ["The bands, and so the gap, were made self-consistent with spin–orbit coupling, with no atom moved.", "The crystal has an inversion, which with time reversal keeps every level twofold, so no band's spins are split.", "Coordinates of k are in the reciprocal axes of the conventional cell.", "The remaining notes are on the crystal's structure and ground state.", "A real form can lie above another if it is made at high pressure or temperature. DFT can also misrank two forms, as r²SCAN puts rutile above anatase, and hcp Co above bcc.", "Another structure of this formula may hold other molecules, as an isomer does, and then isn't a form of the same compound.", "In a crystal of molecules, the gap in r²SCAN+rVV10 was typically 35 to 45% narrower than by G₀W₀ in our tests."], "values": {"r²SCAN_gap_without_the_coupling_eV": 2.72, "r²SCAN_gap_with_the_coupling_eV": 2.63, "valence_top_at": "Γ", "conduction_bottom_at": "near k = (0.33, 0.33, 0.5)", "valence_spin_splitting_meV": 0, "valence_spin_splitting_coefficient_α_eV_Å": 0, "conduction_spin_splitting_meV": 0, "conduction_spin_splitting_coefficient_α_eV_Å": 0}, "structure": {"cell": {"a": 5.745, "c": 11.408}, "sites": [["Os", "2a", 0, 0, 0], ["C", "8j", 0.3307, 0.3307, 0.3769], ["O", "8j", 0.2385, 0.2385, 0.3024], ["Cl", "4f", 0.2979, 0.2979, 0]], "relaxed_in": "r²SCAN+rVV10", "starting_structure": "a measured one from the Crystallography Open Database"}, "ground_state": {"method": "r²SCAN+rVV10", "program": "dft", "energy_above_hull_meV_per_atom": 148, "magnetic_order": "none"}, "notes_on_the_results": {"notes": ["Without the coupling, neither edge is a threefold level that lies clear of the other bands, so no split-off energy is given.", "The remaining notes are on the crystal's structure and ground state.", "Another structure of this formula, a measured one (COD 1528576) in space group C2/c, lies 50 meV per atom below the crystal."]}, "run_times": {"this_property": ["r²SCAN single point, 2 runs (22 atoms): 13 s (32 k-points) and 25 s (100 k-points) on 4 vCPUs (Intel Xeon).", "r²SCAN single point with band energies, 2 runs (22 atoms, 32 k-points): 8 s (bands at 28 k-points) and 18 s (bands at 43 k-points) on 16 vCPUs (Intel Xeon).", "r²SCAN single point with band energies, 4 runs (22 atoms, 32 k-points): from 18 s (bands at 4 k-points) to 28 s (bands at 19 k-points) on 4 vCPUs (Intel Xeon), summing to 85 s.", "r²SCAN+SOC single point with band energies (22 atoms, 32 k-points, with a search for the band edges over many further k-points): 14 s on 16 vCPUs (Intel Xeon).", "Together these used 19 vCPU-minutes."]}}